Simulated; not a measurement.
{"formula": "LaIr2O6", "space_group": "P-31m", "property": "magnetocrystalline anisotropy and orbital moments", "method": {"name": "r²SCAN with spin–orbit coupling, in the projected form, by second variation", "program": "dft", "known_error": "Our tests hardly cover such a crystal, and so don't give its error. r²SCAN has no unique form for spins that can tilt. On 60 random magnets with small cells, in the DFT code but with older PAW data and coarser k-meshes, the spin–orbit part in its multicollinear form, which we trust less, differed from the projected form's by a median of 21%, and had the other sign for 6. In the projected form, second variation came within 10% of self-consistent runs for 56 of the 58 of those that had both."}, "notes": ["With so heavy an element, second variation can be a third off a self-consistent result.", "With 4d and 5d ions we have set three insulators against measurements, whose sizes are uncertain by a factor of two or three. For SrRu₂O₆ and NaOsO₃ r²SCAN gave the measured easy axis, but a smaller size, by up to about five times, or fifteen with canting left out. For (NH₄)₂ReF₆, with rubidium standing in for its ammonium, it gave about twice the size that a powder's susceptibility suggests, and the other sign.", "The anisotropy is for 0 K, and includes the dipolar energy. We haven't tested the orbital moments against measurements.", "The remaining notes are on the crystal's structure and ground state.", "The ground state's two gaps alone don't show whether spin–orbit coupling has inverted the bands.", "With spin–orbit coupling a gap in r²SCAN is usually too narrow, unless the bands are inverted, so it needn't be nearer the real one than the gap without.", "The magnetic orders were compared without spin–orbit coupling, which is strong on Ir, and can change which is lowest.", "r²SCAN can choose the wrong magnetic order, or give one to a crystal that really has none."], "caution": "The crystal's structure or ground state is in some doubt; see the notes after the results.", "structure": {"cell": {"a": 5.264, "c": 5.112}, "sites": [["La", "1a", 0, 0, 0], ["Ir", "2d", "1/3", "2/3", 0.5], ["O", "6k", 0.3663, 0, 0.2927]], "relaxed_in": "r²SCAN", "starting_structure": "a calculated one from the Alexandria database"}, "values": {"anisotropy_constant_MJ_per_m3": 9.86, "anisotropy_energy_meV_per_magnetic_atom": 3.8, "easy_axis": "c", "direction_is_clear_of_the_known_error": null, "orbital_moments_μB": {"spins along c": {"Ir": 0.148, "O": 0.024}, "spins along [1 −1 0]": {"Ir": 0.206, "O": 0.028}}}, "ground_state": {"method": "r²SCAN", "program": "dft", "energy_above_hull_meV_per_atom": 56, "magnetic_order": "antiferromagnetic"}, "notes_on_the_results": {"notes": ["In the calculated order, spins are parallel out to 3.04 Å, and opposed in all of the Ir–Ir pairs at 5.11 Å and in none at 5.26 Å. The real crystal's pattern can be another.", "These values may be far off, even in sign, since it is an insulator whose Ir has a d orbital of the minority spin that is 72% full.", "Spin–orbit coupling is added to the collinear state by second variation. In r²SCAN the spin moments within atomic spheres are Ir ±0.64, O ±0.17 μB. Without spin–orbit coupling, and on a rough k-mesh, the gap is about 0.4 eV.", "The easy axis comes out as c. Spins at right angles to it, along [1 −1 0], cost 3.77 meV per magnetic atom more, so K = 9.86 MJ/m³, to within about 0.07 from the k-points and their smearing.", "In meV per magnetic atom, the energy along [1 −1 0] less that along c is made of +3.79 from spin–orbit coupling in second variation and −0.02 from the dipolar fields between the atoms (without a sample's shape). Half the change in each element's spin–orbit energy is La +0.11, Ir +3.06, O +0.05. That splits what two elements cause together equally between them, and would add up to the first part if second order were exact.", "Orbital moments are means over a site's atoms, projected on orthogonalised (Löwdin) atomic orbitals, in second variation, and positive where parallel to the atom's spin.", "The dipolar part is summed over the spin density of the run without spin–orbit coupling. It leaves out each atom's field on itself, taking an atom to be all the points that lie nearest to it.", "In its projected form, r²SCAN sees the spin density only along the direction that is being tested, so a tilt of the spins away from that direction has no exchange field.", "The finest k-mesh has 2,025 points, with a smearing of 0.05 eV. The directions are compared by their free energies at that smearing. The PAW data and the cutoff, of 627 eV, are the defaults of the DFT code.", "The remaining notes are on the crystal's structure and ground state.", "Without a U, the gap in r²SCAN of a compound with moments on an open d shell can be several times too narrow."]}, "run_times": {"this_property": ["r²SCAN single point (18 atoms, 75 k-points, spin-polarised): 12 s on 4 vCPUs (Intel Xeon).", "NumPy and SciPy, dipolar sum over the spin density: 9 s on 4 vCPUs (Intel Xeon).", "r²SCAN single point with force-theorem magnetic anisotropy, continued from the converged state, 2 runs (18 atoms, 75 k-points, spin-polarised): 2.5 min (600-point k-mesh for the non-self-consistent bands) and 4.7 min (2,025-point k-mesh for the non-self-consistent bands) on 4 vCPUs (Intel Xeon).", "Together these used 30 vCPU-minutes."]}}